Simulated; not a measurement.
{"formula": "La4N", "space_group": "Pm-3m", "property": "magnetic ground state among collinear orders", "method": {"name": "r²SCAN+rVV10", "program": "dft", "known_error": "On metals with no moment on V to Ni or in an f shell in our tests, it told rightly whether a magnet has a net moment or is an antiferromagnet in 4 of 7, gave moments to 7 of 18 that have no magnetic order, and made weak magnets' moments several times too large. Its competing phases and elements may have used any of our builds. Put on one zero, their energies agreed within 0.13 meV per atom in nine of ten, but about one magnetic run in fifty ended in another state."}, "notes": ["The moments are spins alone, and a site's is that within a sphere whose radius is about 0.4 of its atom's shortest bond.", "A label such as La1 counts that element's sites, in the structure's order."], "caution": "Some of these results are doubtful; see the notes after them.", "values": {"magnetic_order": "antiferromagnetic", "kind_of_order_is_decided_in_this_method": false, "net_moment_μB_per_formula_unit": 0.0, "site_moments_μB": {"La1": [0.25, -0.25], "La2": [0.08, -0.08, 0.03, -0.03, 0.0]}, "list_of_orders": [{"order": "parallel spins", "energy_meV_per_magnetic_atom": 0}, {"order": "the ground state's order (spins opposed in 1/6 of the La1–La1 pairs at 5.22 Å)", "energy_meV_per_magnetic_atom": 5.7}, {"order": "no moments", "energy_meV_per_magnetic_atom": 23}]}, "structure": {"cell": {"a": 5.221}, "sites": [["La", "1a", 0, 0, 0], ["La", "3c", 0, 0.5, 0.5], ["N", "1b", 0.5, 0.5, 0.5]], "relaxed_in": "r²SCAN+rVV10", "starting_structure": "a calculated one from the Alexandria database"}, "ground_state": {"method": "r²SCAN+rVV10", "program": "dft", "energy_above_hull_meV_per_atom": 79}, "notes_on_the_results": {"notes": ["By their coarse meshes of k-points, the list's energies can be several meV off.", "The magnetic order is undecided, since the lowest states are too close to rank with confidence. One of them has a net moment of 1.3 μB per formula unit, and the values are for another. Spins are opposed in 1/6 of the La1–La1 pairs at 5.22 Å and in 1/3 at 7.38 Å. The spins form (100) layers 5.2 Å apart, two up and two down. DFT often gives a metal weak moments that the real one lacks, so this one's may not be real.", "This is the lowest state found from six collinear starts. The list's distances and energies, per magnetic atom, are from rougher runs with fewer k-points, on the structure relaxed from parallel spins. With the two compared states relaxed and with the full k-points, this state lies 14.1 meV per magnetic atom below the state without moments. The atoms that count as magnetic here are 1/4 of the La.", "In its magnetic order, a distortion shifts atoms by up to 0.02 Å, which is averaged out in the structure that is given.", "The final run of parallel spins lost their moments, which were too firm in the other runs for the k-points to explain that. So it probably went astray, unless those moments are under 0.5 μB, as weak ones can come and go. The difference from it isn't a coupling of the spins."]}}